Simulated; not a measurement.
{"formula": "Rb2NaNbTe4", "space_group": "I-42m", "property": "orbital make-up of the electronic states", "method": {"name": "r²SCAN+rVV10, with Löwdin's projections of the states", "program": "our DFT code", "known_error": "In our tests on 61 crystals, our DFT code and VASP agreed within 0.05 eV on a centre and 1 point on a share nine times in ten, but another choice of orbitals often changes a share by 10 to 60% of itself, and typically moves a centre by 0.1 eV, or by 0.3 for an early metal's d and 0.7 for a metal's p."}, "notes": ["Our DFT code projects the states on free atoms' orbitals, made orthogonal by Löwdin's method, and our own script averages over energy, so counts and shares are approximate.", "A shell's centre is the mean energy of the middle 80% of its filled states, over all its element's atoms, and its marks are the means around their 10% and 90% points. Its count includes its share of the bonds, so a formally empty shell has one too.", "Energies are from the valence-band top, and states are counted down to −17 eV. A shell may have gaps between its marks, so its centre is a mean and needn't be a level. Weight in a distant band can pull a mark far out, and the centre too.", "The shares of the highest filled and the lowest empty state are means over any states that are degenerate with them. Those within 0.3 eV can differ, since a flatter band nearby can outweigh that state.", "The rest of the states lies in shells that aren't named, such as most elements' outer s, or in no orbital, as between the atoms. Most metals' empty p shells aren't projected on, so their neighbours' counts and shares take in part of that weight.", "These states are calculated without spin–orbit coupling, which would split Rb 4p and Te 5p.", "The remaining notes are on the crystal's structure and ground state.", "Without spin–orbit coupling, a narrow gap in r²SCAN+rVV10 of a compound of Sb, Te, Hg or Tl can be too wide as well as too narrow.", "With spin–orbit coupling a gap in r²SCAN+rVV10 is usually too narrow, so it needn't be nearer the real one than the gap without."], "values": {"filled_shells": {"Rb 4p": {"electrons_per_atom": 6.0, "centre_eV": -11.07, "lower_mark_eV": -11.3, "upper_mark_eV": -10.7}, "Nb 4d": {"electrons_per_atom": 4.0, "centre_eV": -1.96, "lower_mark_eV": null, "upper_mark_eV": -1.2}, "Te 5s": {"electrons_per_atom": 1.8, "centre_eV": -9.92, "lower_mark_eV": -10.6, "upper_mark_eV": -9.1}, "Te 5p": {"electrons_per_atom": 4.7, "centre_eV": -1.47, "lower_mark_eV": -2.5, "upper_mark_eV": -0.5}}, "shares_within_0.3_eV_of_the_valence_band_top_percent": {"Te 5p": 96, "Nb 4d": 2, "the rest": 2}, "shares_within_0.3_eV_of_the_conduction_band_bottom_percent": {"Nb 4d": 68, "Te 5p": 18, "Te 5s": 1, "the rest": 14}, "shares_of_the_highest_filled_state_percent": {"Te 5p": 98, "the rest": 2}, "shares_of_the_lowest_empty_state_percent": {"Nb 4d": 74, "Te 5p": 10, "the rest": 16}}, "structure": {"cell": {"a": 8.818, "c": 7.726}, "sites": [["Rb", "4c", 0, 0.5, 0], ["Na", "2a", 0, 0, 0], ["Nb", "2b", 0, 0, 0.5], ["Te", "8i", 0.1702, 0.1702, 0.2985]], "relaxed_in": "r²SCAN+rVV10", "starting_structure": "a calculated one from the Alexandria database"}, "ground_state": {"method": "r²SCAN+rVV10", "program": "our DFT code", "energy_above_hull_meV_per_atom": 35, "magnetic_order": "none"}, "notes_on_the_results": {"notes": ["Part of Nb 4d lies far down, among the s bands, which pull its lower mark down to −5.1 eV, so that isn't given as a value.", "The highest energy at which Rb 4p holds most of the states is −10.85 eV, and the next band begins 0.30 eV above that."]}, "run_times": {"this_property": ["Our DFT code, r²SCAN+rVV10 single point with density of states (8 atoms, 5×5×5 k-mesh, 10×10×10 k-mesh for the density of states): 39 s on 16 vCPUs (Intel Xeon)."]}}